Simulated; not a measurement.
{"formula": "Mg2CoNi2Zn5", "space_group": "P4/mbm", "property": "electric field gradients and quadrupole couplings", "method": {"name": "r²SCAN", "program": "our DFT code", "known_error": "In our tests on 74 crystals, none a known magnet or with a U, 83 quadrupole couplings lay typically 10% from the measured ones, but small ones can be far off, and in four salts with nearly degenerate d orbitals Fe's Mössbauer splittings were mostly 1.6 to 3 times too large."}, "notes": ["The gradients are for atoms at rest. Vzz is the tensor's principal value of largest size. A coupling is the size of eQVzz/h, for the isotope's tabulated quadrupole moment Q (Stone, IAEA, INDC(NDS)-0833, 2021). A site's number counts its element's sites in the structure's order.", "The gradient at Ni is less sure than the known error says. In our repeats of gradients over 0.3 × 10²¹ V/m² that passed our other checks, our DFT code's and VASP's sizes differed by over a quarter at 17 of 48 sites of Ni and 12 of 44 of Ir, against 4% of all others.", "The gradients are those of the magnetic state, whose order, uneven filling of the orbitals or slight distortion can give a site a gradient or an asymmetry that the structure's symmetry forbids. Where it makes a site's atoms differ, the largest is given. An NQR line leaves out the hyperfine field of that order, which would split it.", "The remaining notes are on the crystal's structure and ground state.", "r²SCAN puts the magnetic metals Cr, Fe and Co too low in energy beside many of their compounds, so one that has been made can seem unstable, most of all where that element is among its competing phases.", "r²SCAN can give a metal moments that are too large, or that the real one lacks, and can choose the wrong order."], "caution": "Some of these results are doubtful; see the notes after them.", "structure": {"cell": {"a": 8.674, "c": 3.729}, "sites": [["Mg", "4g", 0.1743, 0.6743, 0], ["Co", "2a", 0, 0, 0], ["Ni", "4g", 0.379, 0.879, 0], ["Zn", "2c", 0, 0.5, 0.5], ["Zn", "8j", 0.069, 0.2004, 0.5]], "relaxed_in": "r²SCAN", "starting_structure": "a calculated one from the Alexandria database"}, "values": {"sites": {"Mg": {"Vzz_1e21_V_per_m2": -2.34, "asymmetry": 0.64, "isotope": "25Mg", "quadrupole_coupling_size_MHz": 11.3, "highest_NQR_line_MHz": 3.16}, "Co": {"Vzz_1e21_V_per_m2": 3.34, "asymmetry": 0.25, "Vzz_axis": "along c", "isotope": "59Co", "quadrupole_coupling_size_MHz": 33.9, "highest_NQR_line_MHz": 7.22}, "Ni": {"Vzz_1e21_V_per_m2": -1.21, "asymmetry": 0.69, "isotope": "61Ni", "quadrupole_coupling_size_MHz": 4.73, "highest_NQR_line_MHz": 2.54}, "Zn1": {"Vzz_1e21_V_per_m2": 7.23, "asymmetry": 0.74, "isotope": "67Zn", "quadrupole_coupling_size_MHz": 21.3, "highest_NQR_line_MHz": 5.88}, "Zn2": {"Vzz_1e21_V_per_m2": 5.05, "asymmetry": 0.25, "isotope": "67Zn", "quadrupole_coupling_size_MHz": 14.9, "highest_NQR_line_MHz": 4.41}}}, "ground_state": {"method": "r²SCAN", "program": "our DFT code", "energy_above_hull_meV_per_atom": 85, "magnetic_order": "antiferromagnetic"}, "notes_on_the_results": {"notes": ["By Löwdin's projections, Co's d orbitals hold 7.93 electrons, and dxy + dx²−y² − (dxz + dyz)/2 − dz² is +0.15, with z along the axis of Vzz. These counts move charge from anions to cations, so they compare only between sites with like neighbours, and to about 0.03 electron. A positive imbalance makes Vzz more positive, but uneven p orbitals, which aren't counted, often outweigh it.", "At Mg, Ni, Zn1 and Zn2, a coarser mesh of k-points may change the gradient by up to a quarter, or by 0.04 × 10²¹ V/m² where it is small."]}, "run_times": {"this_property": ["Our DFT code, r²SCAN single point with electric field gradients, 2 runs (40 atoms, spin-polarised): 2.3 min (108 k-points) and 3.6 min (180 k-points) on 16 vCPUs (Intel Xeon).", "Our DFT code, r²SCAN single point (40 atoms, 144 k-points, spin-polarised): 4.5 min on 16 vCPUs (Intel Xeon).", "Together these used 2.8 vCPU-hours."]}}